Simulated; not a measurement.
{"formula": "Pb3O2(SeO3)", "space_group": "Cmc2_1", "property": "electronic permittivity and Born charges", "method": {"name": "HSE06 perturbation theory, with the ions held, on the structure from r²SCAN+rVV10", "program": "dft", "known_error": "In our tests of HSE06 on 19 crystals without moments, the electronic permittivity was typically 2% from the measured one, and at worst 35% too low."}, "notes": ["The indices and the reflectance, at normal incidence, hold well below the gap and above the vibrations, and the polarisability is by Clausius and Mossotti's relation. A single permittivity is a mean over directions, and the single index and the reflectance follow from the mean electronic permittivity. The principal indices are listed lowest first, and the birefringence is their spread.", "Tensors have x along a and y in the plane of a and b, and a Born tensor is that of the atom at its site's listed position, with a row for each direction of the field. An element's sites are numbered in the structure's order.", "The structure's stability wasn't tested in HSE06.", "The values leave out spin–orbit coupling.", "The remaining notes are on the crystal's structure and ground state.", "The gap in r²SCAN+rVV10 is typically 20 to 30% too narrow, by our tests.", "With spin–orbit coupling a gap in r²SCAN+rVV10 is usually too narrow, so it needn't be nearer the real one than the gap without."], "caution": "Some of these results are doubtful; see the notes after them.", "values": {"electronic_permittivity": 4.79, "refractive_index": 2.19, "principal_refractive_indices": [2.154, 2.187, 2.222], "birefringence": 0.068, "reflectance_below_the_gap": 0.139, "electronic_polarisability_Å3_per_formula_unit": 21.4, "electronic_permittivity_tensor": [[4.94, 0, 0], [0, 4.78, 0], [0, 0, 4.64]], "born_charges_e": [{"site": "Pb1", "mean": 3.08, "tensor": [[2.99, 0, 0], [0, 2.6, 0.04], [0, 0.02, 3.66]]}, {"site": "Pb2", "mean": 3.06, "tensor": [[3.23, -0.01, 0.22], [0.03, 2.89, 0.14], [0.24, -0.02, 3.07]]}, {"site": "Se", "mean": 2.87, "tensor": [[3.53, 0, 0], [0, 3.53, -0.49], [0, -0.26, 1.54]]}, {"site": "O1", "mean": -2.13, "tensor": [[-1.87, 0, 0], [0, -3.06, -0.75], [0, -0.03, -1.47]]}, {"site": "O2", "mean": -2.15, "tensor": [[-2.79, -1.06, 1.12], [-1.11, -1.98, 0.54], [0.36, -0.01, -1.69]]}, {"site": "O3", "mean": -2.82, "tensor": [[-2.76, 0.23, -0.08], [0.19, -2.45, -0.19], [-0.09, -0.4, -3.24]]}]}, "structure": {"cell": {"a": 10.523, "b": 10.64, "c": 5.728}, "sites": [["Pb", "4a", 0, 0.1182, 0], ["Pb", "8b", 0.2469, 0.1146, 0.4993], ["Se", "4a", 0, 0.3721, 0.5542], ["O", "4a", 0, 0.2198, 0.4664], ["O", "8b", 0.1284, 0.4308, 0.4063], ["O", "8b", 0.134, 0.0026, 0.2364]], "relaxed_in": "r²SCAN+rVV10", "starting_structure": "a measured one from the Crystallography Open Database"}, "ground_state": {"method": "r²SCAN+rVV10", "program": "dft", "energy_above_hull_meV_per_atom": 0, "magnetic_order": "none"}, "notes_on_the_results": {"notes": ["Those differ slightly, which adds to the error of any difference between the runs, and can by itself fail a check.", "The field's k-mesh was a little too coarse. So HSE06's response is corrected by two thirds of the change that r²SCAN shows from that mesh to a converged one, since HSE06's electronic permittivity changed by about that share in our tests. Uncorrected, the mean electronic permittivity is 4.65.", "Light that passes straight through the layers has indices of 2.154 and 2.222, which differ by 0.068."]}, "run_times": {"this_property": ["HSE06 single point (18 atoms, 8 k-points): 33 s on 16 vCPUs (Intel Xeon).", "HSE06 DFPT permittivity and Born charges with their ground state (18 atoms, 8 k-points): 13 min on 16 vCPUs (Intel Xeon).", "r²SCAN DFPT permittivity and Born charges with their ground state (18 atoms, 8 k-points): 3.6 min on 4 vCPUs (Intel Xeon).", "r²SCAN DFPT permittivity and Born charges with their ground state (18 atoms, 36 k-points, further k-points of its own for the field's response): 36 s on 16 vCPUs (AMD EPYC).", "Together these used 4.0 vCPU-hours."]}}